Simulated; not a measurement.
{"formula": "Sc4Co3Ag", "space_group": "P4/mmm", "property": "altermagnetism and spin splitting", "method": {"name": "r²SCAN", "program": "dft", "known_error": "Its classing of a given order agreed with a second analysis for all 137 antiferromagnets in our tests, so it is as sure as the calculated order and structure."}, "notes": ["The remaining notes are on the crystal's structure and ground state.", "r²SCAN puts the magnetic metals Cr, Fe and Co too low in energy beside many of their compounds, so one that has been made can seem unstable, most of all where that element is among its competing phases.", "r²SCAN can give a metal moments that are too large, or that the real one lacks, and can choose the wrong order."], "structure": {"cell": {"a": 3.163, "c": 13.334}, "sites": [["Sc", "2g", 0, 0, 0.1167], ["Sc", "2g", 0, 0, 0.3496], ["Co", "1c", 0.5, 0.5, 0], ["Co", "2h", 0.5, 0.5, 0.239], ["Ag", "1d", 0.5, 0.5, 0.5]], "relaxed_in": "r²SCAN", "starting_structure": "a guess, made by putting other elements into another crystal's structure, and relaxing or resizing it with learned potentials"}, "values": {"is_altermagnet": false, "largest_spin_moment_within_a_sphere_μB": 1.27}, "ground_state": {"method": "r²SCAN", "program": "dft", "energy_above_hull_meV_per_atom": 1, "magnetic_order": "antiferromagnetic"}, "notes_on_the_results": {"notes": ["In the calculated order, spins are parallel out to 6.37 Å, and opposed in all of the Co2–Co2 pairs at 6.96 Å and in none of the Co1–Co1 pairs at 7.07 Å. An element's sites are numbered as they come in the structure. The real crystal's pattern can be another.", "It isn't an altermagnet, since a translation takes one spin's atoms to the other's, which makes the two spins' bands the same at every k-point. None of the orders that were searched is one."]}}